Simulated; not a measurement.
{"title": "Ga(CH₃)₃(g) → Ga(CH₃)₂* + CH₃*, at two bonded surface atoms (bare Ga and bare N) on GaN(10-10), with one In atom in the nearest like top site that isn't bonded to the site", "sort": "dissociative adsorption", "process": "epitaxy on GaN from the vapour, or its doping, pretreatment or contamination", "equation": "Ga(CH₃)₃(g) → Ga(CH₃)₂* + CH₃*", "surface": "GaN(10-10), with one In atom in the nearest like top site that isn't bonded to the site: the unreconstructed m-plane. It is clean. The site is two bonded surface atoms (Ga and N), which are bare. In the equation, * marks a group on the surface.", "molecules": ["trimethylgallium"], "series": [{"series": "dissociative adsorption, as a guest atom changes (reaction: Ga(CH₃)₃(g) → Ga(CH₃)₂* + CH₃*; crystal: GaN; face: (10-10); cover of the other sites: none; at two bonded surface atoms (bare Ga and bare N))", "what_changes": "a guest atom", "here": "with one In atom in the nearest like top site that isn't bonded to the site"}, {"series": "dissociative adsorption, as the reaction changes (crystal: GaN; face: (10-10); cover of the other sites: none; a guest atom: with one In atom in the nearest like top site that isn't bonded to the site; at two bonded surface atoms (bare Ga and bare N))", "what_changes": "the reaction", "here": "Ga(CH₃)₃(g) → Ga(CH₃)₂* + CH₃*"}], "method": {"slab": "The slab has 6 atomic layers, and was built at the bulk's r²SCAN+rVV10 lattice constants. Its lowest two layers are held, as is the underside's ending of H. The top's reconstruction and cover were chosen, and weren't tested against others. For this record DFT relaxed all but the 48 held atoms of the slab's 112 (Ga₄₇InN₄₈H₁₆), in a periodic cell of 12.71 by 10.35 Å at 90° (1.32 nm²) that is 25 Å high.", "dft": "Plane-wave PAW DFT in our DFT code, with a cutoff of 510 eV (around which the plane waves fade out), a 2×2 mesh of k-points shifted from Γ by 0.5 and 0.5 of a step, Gaussian smearing of 0.02 eV and a dipole correction. Each gas is one molecule in a box, at the same cutoff. Structures were converged on r²SCAN+rVV10's own forces, to 0.03 eV/Å unless a doubt says otherwise, by our optimiser, in which a learned potential only chooses the next point. Each energy is then a single point with a search for lower electronic states, magnetic ones included. The values in HSE06-D3(BJ), rev-vdW-DF2, RPBE and ωB97M-V are such single points on r²SCAN+rVV10's structures, and not those methods' own minima or saddles. RPBE has no dispersion term, so can put a state that dispersion binds, as it does a large adsorbed molecule, far too high.", "search": "Paths were searched with the potential PET-MAD (PET-MAD-S 1.6, learned from r²SCAN without spin), with D3(BJ) added. From 2 choices of reacting atoms it relaxed 105 poses with the bonds half made, tried to climb from 16 of them to saddles, and drove the bonds from 10 other starts, and found 6 paths, repeats included. The choices were of these sorts: Ga(CH₃)₂ goes to the Ga atom and CH₃ to the N atom; Ga(CH₃)₂ goes to the N atom and CH₃ to the Ga atom. 2 of the lowest paths were then tried in DFT. The record gives one that runs downhill from the gas if there is one, and otherwise the lowest, preferring those without side reactions. Each saddle has a negative curvature in DFT, and was followed down on both sides. A lower path, or another reaction altogether, may exist. Any barrier between the gas and the path's start wasn't searched for in DFT.", "zero_point_terms": "They are harmonic, from the vibrations of 19 atoms at and around the reacting bonds, with all the others held. Each is for r²SCAN+rVV10's own states, and needn't suit a method whose value is between others.", "warnings": "The optimiser's points go through the program's interface for dynamics, which can warn of a trajectory's energy whenever the search jumps to an unrelated structure. A real change of electronic state at a given structure shows against its single point, and is then listed as a doubt."}, "known_errors": ["This sort of step missed our check against measurements. Against 3 measured activation energies of hydrides' and HCl's sticking on Si(001) and Ge(001), with zero-point terms added and the lowest of our mechanisms for each, r²SCAN+rVV10 was off by 0.33 eV on average (98% of their mean size), and too low in each. On the same structures the error was 0.26 eV (77%) in HSE06-D3(BJ), 0.21 eV (62%) in rev-vdW-DF2, 0.19 eV (57%) in RPBE. An apparent activation energy of sticking is only a rough measure of the saddle's energy from the gas.", "In 94 random steps of this kind, a second search with two to four times the tries found a path more than 0.1 eV lower, or one with no barrier, in 6, where barriers averaged 1.0 eV. Six slower ones hadn't ended, and neither search can find a mechanism that wasn't among its routes.", "On our structures, mostly of non-metals, VASP's single points repeated 133 of r²SCAN+rVV10's barriers to 0.008 eV on average (1% of their mean size), and 159 reaction energies to 0.012 eV (1%). A finer k-mesh moved such values by under 0.01 eV on average (under 1%), and by 0.17 eV at most.", "Energies are electronic ones, extrapolated to no smearing, with no zero-point, thermal or entropy terms and no spin–orbit coupling. They hold for this slab and coverage, and the slab's size wasn't varied for this case."], "reacting_bonds": {"site_and_mechanism": "Ga(CH₃)₂ goes to the N atom and CH₃ to the Ga atom", "bonds_to_form": ["Ga113–N6", "C114–Ga2"], "bonds_to_break": ["Ga113–C114"]}, "outcome": "One saddle was found on the path.", "values": [{"quantity": "barrier", "definition": "The energy of the saddle less that of the path's start.", "eV": {"r²SCAN+rVV10": 0.06, "HSE06-D3(BJ)": 0.04, "rev-vdW-DF2": 0.04, "RPBE": 0.01, "ωB97M-V": 0.04}, "agreement": "The slab's 4 methods with dispersion span 0.02 eV.", "zero_point_term_to_add_eV": {"r²SCAN+rVV10": -0.02}}, {"quantity": "saddle's energy from the gas", "definition": "The energy of the saddle less that of the reactants apart. It's negative where the saddle lies below the gas's level.", "eV": {"r²SCAN+rVV10": -1.68, "HSE06-D3(BJ)": -1.81, "rev-vdW-DF2": -1.33, "RPBE": -0.21, "ωB97M-V": -1.74}, "agreement": "The slab's 4 methods with dispersion agree on the sign, and span 0.48 eV, or 29% of r²SCAN+rVV10's value. RPBE, without dispersion, has the same sign as r²SCAN+rVV10.", "zero_point_term_to_add_eV": {"r²SCAN+rVV10": 0.02}}, {"quantity": "reverse barrier", "definition": "The energy of the saddle less that of the path's end.", "eV": {"r²SCAN+rVV10": 0.85, "HSE06-D3(BJ)": 0.86, "rev-vdW-DF2": 0.9, "RPBE": 0.9, "ωB97M-V": 0.89}, "agreement": "The slab's 4 methods with dispersion span 0.05 eV, or 6% of r²SCAN+rVV10's value.", "zero_point_term_to_add_eV": {"r²SCAN+rVV10": -0.05}}, {"quantity": "adsorption energy", "definition": "The energy of the path's start less that of the reactants apart. It's negative where the gas binds, before it reacts. Only places near the reacting sites were searched.", "eV": {"r²SCAN+rVV10": -1.74, "HSE06-D3(BJ)": -1.85, "rev-vdW-DF2": -1.37, "RPBE": -0.22, "ωB97M-V": -1.79}, "agreement": "The slab's 4 methods with dispersion agree on the sign, and span 0.48 eV, or 28% of r²SCAN+rVV10's value. RPBE, without dispersion, has the same sign as r²SCAN+rVV10.", "zero_point_term_to_add_eV": {"r²SCAN+rVV10": 0.04}}, {"quantity": "reaction energy", "definition": "The energy of the path's end less that of the reactants apart. It's negative where the step releases energy. The product is the minimum in which this path ends, and may not be the lowest.", "eV": {"r²SCAN+rVV10": -2.53, "HSE06-D3(BJ)": -2.67, "rev-vdW-DF2": -2.23, "RPBE": -1.11, "ωB97M-V": -2.63}, "agreement": "The slab's 4 methods with dispersion agree on the sign, and span 0.44 eV, or 17% of r²SCAN+rVV10's value. RPBE, without dispersion, has the same sign as r²SCAN+rVV10.", "zero_point_term_to_add_eV": {"r²SCAN+rVV10": 0.07}}], "rate_constants": {"about": "log₁₀ of rates in s⁻¹ over one saddle at one site, by harmonic transition-state theory. Each takes its method's energies, and r²SCAN+rVV10's quantum vibrations of the atoms that the zero-point terms cover, with those under 50 cm⁻¹ raised to that. The spread is that of the methods with dispersion. It isn't the whole error, since tunnelling, other paths, anharmonic motion and the other atoms' entropy are left out. None is given where a barrier is too low for the theory, or from a molecule that the method binds by under 3kT. They haven't been checked against measurements, and aren't rates of growth or etching.", "tables": [{"of": "From the gas over the saddle. It's for a free site and an ideal gas at 1 Torr, and holds while adsorbed molecules mostly desorb again. None is given where they would mostly fill the site.", "rates": [{"celsius": 1100, "log10_per_second": {"r²SCAN+rVV10": null, "HSE06-D3(BJ)": null, "rev-vdW-DF2": 4.0, "RPBE": -0.2, "ωB97M-V": null}}]}, {"of": "From the path's start over the saddle. The molecule can desorb instead, so this doesn't rank gases by how readily they react.", "rates": [{"celsius": 700, "log10_per_second": {"r²SCAN+rVV10": 12.4, "HSE06-D3(BJ)": null, "rev-vdW-DF2": null, "RPBE": null, "ωB97M-V": null}}, {"celsius": 900, "log10_per_second": {"r²SCAN+rVV10": 12.4, "HSE06-D3(BJ)": null, "rev-vdW-DF2": null, "RPBE": null, "ωB97M-V": null}}, {"celsius": 1100, "log10_per_second": {"r²SCAN+rVV10": 12.5, "HSE06-D3(BJ)": null, "rev-vdW-DF2": null, "RPBE": null, "ωB97M-V": null}}]}, {"of": "Backwards from the path's end over the saddle.", "rates": [{"celsius": 700, "log10_per_second": {"r²SCAN+rVV10": 8.2, "HSE06-D3(BJ)": 8.1, "rev-vdW-DF2": 7.9, "RPBE": 7.9, "ωB97M-V": 8.0}, "spread_in_decades": 0.3}, {"celsius": 900, "log10_per_second": {"r²SCAN+rVV10": 8.9, "HSE06-D3(BJ)": 8.9, "rev-vdW-DF2": 8.7, "RPBE": 8.7, "ωB97M-V": 8.7}, "spread_in_decades": 0.2}, {"celsius": 1100, "log10_per_second": {"r²SCAN+rVV10": 9.4, "HSE06-D3(BJ)": 9.4, "rev-vdW-DF2": 9.2, "RPBE": 9.2, "ωB97M-V": 9.3}, "spread_in_decades": 0.2}]}]}, "notes": ["In the potential, 5 of the 6 paths that were found reached the product with no saddle."], "states": {"about": "All of these are r²SCAN+rVV10's, unless a key names another method. An atom's number is its place in the cell, and a bonded neighbour is any atom within about 1.3 times the sum of the covalent radii, which at a saddle can be a mere contact. Energies count from the surface before the step, with any arriving gas far away. An imaginary wavenumber is from DFT's curvature along a direction that the optimiser's model gave, so its size is a lower limit. A slab's gap and edges are those of the whole thin slab at its k-points, surface states and underside included, so they aren't the material's own. Those points omit Γ, so they can overstate even the slab's gap, and serve only to compare states. Where a molecule has no bound empty level, its LUMO is a state of its box. The dipole is the whole cell's, and is positive where its positive end is on top.", "in_order": [{"state": "the surface before the step", "is": "a minimum", "bonded_neighbours_Å": {"Ga2": "N6 1.81, N22 1.88, N23 1.89", "N6": "Ga2 1.81, Ga27 1.89, Ga26 1.89"}, "bader_charges_e": {"Ga2": 1.54, "N6": -1.59}, "gap_eV": {"r²SCAN+rVV10": 2.19, "HSE06-D3(BJ)": 2.96}, "band_edges_from_the_vacuum_eV": {"r²SCAN+rVV10": {"highest_filled": -5.82, "lowest_empty": -3.63}, "HSE06-D3(BJ)": {"highest_filled": -6.2, "lowest_empty": -3.25}}, "dipole_e_Å": 0.23}, {"state": "the arriving gas", "is": "a molecule of GaC₃H₉", "lengths_Å": {"Ga113–C114": 1.96}, "bonded_neighbours_Å": {"Ga113": "C118 1.96, C114 1.96, C122 1.96", "C114": "H116 1.09, H117 1.09, H115 1.09, Ga113 1.96"}, "bader_charges_e": {"Ga113": 1.31, "C114": -0.41}, "homo_lumo_gap_eV": {"r²SCAN+rVV10": 5.45, "HSE06-D3(BJ)": 6.18}}, {"state": "the path's start", "is": "a minimum", "energy_eV": -1.74, "lengths_Å": {"Ga113–N6": 2.07, "C114–Ga2": 3.39, "Ga113–C114": 2.03}, "bonded_neighbours_Å": {"Ga2": "N6 1.85, N22 1.86, N23 1.86", "N6": "Ga2 1.85, Ga27 1.93, Ga26 1.94, Ga113 2.07", "Ga113": "C122 1.99, C118 2.00, C114 2.03, N6 2.07", "C114": "H116 1.09, H115 1.09, H117 1.11, Ga113 2.03"}, "bader_charges_e": {"Ga2": 1.59, "N6": -1.64, "Ga113": 1.39, "C114": -0.42, "sum over the atoms from the gas": -0.06}, "gap_eV": {"r²SCAN+rVV10": 2.4, "HSE06-D3(BJ)": 3.19}, "dipole_e_Å": 0.19}, {"state": "the saddle", "is": "a saddle", "energy_eV": -1.68, "lengths_Å": {"Ga113–N6": 2.06, "C114–Ga2": 2.84, "Ga113–C114": 2.08}, "angles_deg": {"C114–Ga113–N6": 101, "Ga113–C114–Ga2": 70}, "imaginary_wavenumber_per_cm": 62, "bonded_neighbours_Å": {"Ga2": "N6 1.86, N22 1.86, N23 1.88", "N6": "Ga2 1.86, Ga27 1.91, Ga26 1.93, Ga113 2.06", "Ga113": "C122 1.98, C118 1.98, C114 2.08, N6 2.06", "C114": "H115 1.10, H117 1.10, H116 1.11, Ga113 2.08"}, "bader_charges_e": {"Ga2": 1.61, "N6": -1.65, "Ga113": 1.39, "C114": -0.45, "sum over the atoms from the gas": -0.08}, "gap_eV": {"r²SCAN+rVV10": 2.43, "HSE06-D3(BJ)": 3.23}, "dipole_e_Å": 0.14}, {"state": "the path's end", "is": "a minimum", "energy_eV": -2.53, "lengths_Å": {"Ga113–N6": 1.91, "C114–Ga2": 1.98, "Ga113–C114": 3.25}, "bonded_neighbours_Å": {"Ga2": "N22 1.95, N23 1.96, N6 1.99, C114 1.98", "N6": "Ga113 1.91, Ga27 1.94, Ga26 1.94, Ga2 1.99", "Ga113": "N6 1.91, C122 1.95, C118 1.97", "C114": "H115 1.09, H117 1.09, H116 1.10, Ga2 1.98"}, "bader_charges_e": {"Ga2": 1.57, "N6": -1.67, "Ga113": 1.38, "C114": -0.42, "sum over the atoms from the gas": 0.12}, "gap_eV": {"r²SCAN+rVV10": 2.25, "HSE06-D3(BJ)": 3.04}, "dipole_e_Å": 0.44}]}, "structures": {"about": "Positions in Å of the reacting groups and the atoms that hold them, with the vacuum along +z. The slab is periodic in its plane, so two bonded atoms may be printed a cell apart. The minima and saddles are r²SCAN+rVV10's.", "the path's start": "Ga2 4.81 2.65 13.58; N6 4.76 4.47 13.91; N22 3.24 1.87 12.96; N23 6.40 1.89 12.97; Ga26 3.16 5.17 13.06; Ga27 6.37 5.14 13.06; Ga113 4.72 4.47 15.98; C114 3.13 3.29 16.46; H115 3.17 2.96 17.50; H116 2.19 3.82 16.30; H117 3.17 2.35 15.88; C118 4.55 6.45 16.21; H119 4.59 6.88 17.22; H120 5.42 6.88 15.68; H121 3.61 6.78 15.76; C122 6.35 3.53 16.61; H123 7.27 4.09 16.41; H124 6.28 3.34 17.68; H125 6.45 2.54 16.14", "the saddle": "Ga2 4.78 2.66 13.65; N6 4.78 4.50 13.89; N22 3.24 1.87 12.95; N23 6.38 1.90 13.01; Ga26 3.16 5.16 13.07; Ga27 6.38 5.14 13.05; Ga113 4.72 4.41 15.95; C114 3.57 2.70 16.23; H115 3.69 2.47 17.29; H116 2.50 2.95 16.12; H117 3.77 1.73 15.75; C118 3.86 6.13 16.41; H119 3.75 6.30 17.49; H120 4.48 6.96 16.05; H121 2.87 6.20 15.96; C122 6.48 3.94 16.72; H123 7.26 4.67 16.50; H124 6.37 3.86 17.80; H125 6.84 2.97 16.37", "the path's end": "Ga2 4.80 2.54 14.04; N6 4.78 4.54 13.95; N22 3.30 1.91 12.97; N23 6.35 1.93 13.01; Ga26 3.17 5.15 13.05; Ga27 6.38 5.11 13.01; Ga113 4.92 5.20 15.73; C114 4.58 1.97 15.92; H115 5.53 1.87 16.45; H116 3.96 2.67 16.50; H117 4.09 0.99 15.93; C118 3.58 6.55 16.28; H119 3.48 6.50 17.36; H120 3.87 7.59 16.06; H121 2.62 6.32 15.81; C122 6.36 4.68 16.93; H123 6.96 5.57 17.15; H124 5.94 4.32 17.87; H125 7.01 3.93 16.49"}, "run_times": ["relaxations with the learned potential PET-MAD and D3(BJ) (112 atoms): 31 s on 8 vCPUs (AMD EPYC).", "search for the step's paths with the learned potential PET-MAD and D3(BJ) (125 atoms): 2,479 s on 16 vCPUs (AMD EPYC).", "r²SCAN+rVV10 relaxation in our DFT code, with the learned potential PET-MAD choosing the steps, 4 runs (112 to 125 atoms): 84 to 491 s each on 16 vCPUs (AMD EPYC, Intel Xeon).", "r²SCAN+rVV10 single point in our DFT code, with a search for lower electronic states, 7 runs (112 to 125 atoms): 157 to 513 s each on 16 vCPUs (AMD EPYC, Intel Xeon).", "r²SCAN+rVV10 relaxation of a molecule in our DFT code, with the learned potential PET-MAD choosing the steps (13 atoms): 19 s on 8 vCPUs (AMD EPYC).", "r²SCAN+rVV10 single point of a molecule in our DFT code, with a search for lower electronic states (13 atoms): 30 s on 8 vCPUs (AMD EPYC).", "r²SCAN+rVV10 search for saddles and their ends in our DFT code, with the learned potential PET-MAD choosing the steps (125 atoms): 3,434 s on 16 vCPUs (Intel Xeon).", "rev-vdW-DF2 single point of a molecule in our DFT code, with a search for lower electronic states (13 atoms): 15 s on 8 vCPUs (AMD EPYC).", "RPBE single point of a molecule in our DFT code, with a search for lower electronic states (13 atoms): 14 s on 8 vCPUs (AMD EPYC).", "HSE06-D3(BJ) single point of a molecule in our DFT code, with a search for lower electronic states (13 atoms): 25 s on 8 vCPUs (AMD EPYC).", "ωB97M-V single point of a molecule in our DFT code, with a search for lower electronic states (13 atoms): 55 s on 8 vCPUs (AMD EPYC).", "rev-vdW-DF2 single point in our DFT code, with a search for lower electronic states (112 atoms): 80 s on 16 vCPUs (AMD EPYC).", "RPBE single point in our DFT code, with a search for lower electronic states (112 atoms): 68 s on 16 vCPUs (AMD EPYC).", "HSE06-D3(BJ) single point in our DFT code, with a search for lower electronic states (112 atoms): 24 s on one H100.", "ωB97M-V single point in our DFT code, with a search for lower electronic states (112 atoms): 58 s on one H100.", "rev-vdW-DF2 single points on 3 structures in our DFT code, with a search for lower electronic states (125 atoms): 413 s on 16 vCPUs (Intel Xeon).", "RPBE single points on 3 structures in our DFT code, with a search for lower electronic states (125 atoms): 254 s on 16 vCPUs (AMD EPYC).", "HSE06-D3(BJ) single points on 3 structures in our DFT code, with a search for lower electronic states (125 atoms): 76 s on one H100.", "ωB97M-V single points on 3 structures in our DFT code, with a search for lower electronic states (125 atoms): 201 s on one H100.", "r²SCAN+rVV10 force constants by finite differences in our DFT code, 4 runs (112 to 125 atoms): 1,431 to 4,473 s each on 16 vCPUs (AMD EPYC, Intel Xeon, Intel Xeon Platinum 8488C).", "r²SCAN+rVV10 force constants by finite differences in our DFT code (13 atoms): 217 s on 8 vCPUs (AMD EPYC)."]}